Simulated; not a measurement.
{"title": "Selective deposition: WCl₅ [tungsten pentachloride] on a layer of the inhibitor AcOH [acetic acid] on amorphous Si₃N₄ with 4.3 NH₂ and 4.3 NH per nm²", "layer": {"each_molecule_binds_by": "AcOH + NH₂* → C₂H₃O₂* + NH₃", "molecules_in_the_full_cell": 5, "molecules_per_nm2": 4.3, "note": "The layer is taken as given here, whether or not it would form and last at a process's temperature."}, "notation": "A star marks what is bound to the surface, and an inhibitor's group is written as its formula in square brackets.", "series": [{"series": "Selective deposition: WCl₅ [tungsten pentachloride] on a layer of AcOH [acetic acid] on each surface", "what_changes": "the surface"}, {"series": "Selective deposition: each precursor on a layer of AcOH [acetic acid] on amorphous Si₃N₄ with 4.3 NH₂ and 4.3 NH per nm²", "what_changes": "the precursor"}, {"series": "Selective deposition: WCl₅ [tungsten pentachloride] on a layer of each inhibitor on amorphous Si₃N₄ with 4.3 NH₂ and 4.3 NH per nm²", "what_changes": "the inhibitor"}], "method": {"slab": "The slab was cut from a glass that learned NEP potentials quenched from the melt, and that r²SCAN+rVV10 relaxed to zero stress. Its lower part is held, and the cut bonds there are capped with H. The learned PET-MAD-S 1.6 annealed both the glass and the slab's top, and r²SCAN+rVV10 then chose among several forms. Learned potentials proposed the layer's packing. For this record DFT relaxed all but the 39 held atoms of the slab's 125 (Si₃₁C₁₀H₃₃N₄₁O₁₀), in a periodic cell of 10.73 by 10.87 Å at 87° (1.16 nm²) that is 27.5 Å high. Those atoms and that height are the full layer's.", "dft": "Plane-wave PAW DFT, with a cutoff of 540 eV (around which the plane waves fade out), the Γ point alone, Gaussian smearing of 0.01 eV and a dipole correction. Each gas is one molecule in a box, at the same cutoff. Structures were converged on r²SCAN+rVV10's own forces, to 0.05 eV/Å, or at worst 0.1, unless a doubt says otherwise, by our optimiser, in which a learned potential only chooses the next point. Each energy is then a single point with a search for lower electronic states, magnetic ones included. The values in HSE06-D3(BJ), optB88-vdW and rev-vdW-DF2 are such single points on r²SCAN+rVV10's structures, and not those methods' own minima or saddles.", "search": "The structures were proposed by the potential PET-MAD (PET-MAD-S 1.6, learned from r²SCAN without spin), with D3(BJ) added. For binding, the whole precursor was dropped on the layer from up to 32 starts, and the lowest were briefly annealed with the layer. A reaction's own start counts as bound too, unless the potential's way in to it has a hump that would hinder it. A lower start behind such a hump is noted, or listed as a reaction if it binds by over 1.8 eV. Each search's energies count from the lowest, in DFT, of a few forms of the layer alone, among them any lower one that it had itself made. These reactions were searched, unless a note says otherwise: the sort that is fastest on the clean face and up to two others, at the roomiest places that the layer leaves, and the likeliest of a few sorts of attack on the inhibitor. For each, the precursor was lowered into the layer from up to 32 starts, held with its bonds half made, and annealed. The lowest structures were climbed to saddles, or scanned along those bonds. Where the top was low, the precursor was also drawn back out by stages, to look for a higher point on its way in. DFT then converged the best path's top and its products, but didn't follow the path between them. A saddle has a negative curvature in DFT along the reacting bonds, and may have soft unstable motions besides. Where none was reached, the top is a structure that springs held, without the springs' energy, which can lie above or below the true saddle. Where the way in has a top too, the values are for the one whose free energy at 500 K is estimated to be higher, and each rate takes whichever is higher by its own method and temperature. A second learned potential also annealed some of the best structures, and its structure is used where DFT found that clearly lower. A lower pose or path, or another reaction altogether, may exist.", "states": "All of these are r²SCAN+rVV10's, unless a key names another method. An atom's number is its place in the cell, and a bonded neighbour is any atom within about 1.3 times the sum of the covalent radii, which at a saddle can be a mere contact. Energies count from the surface before the step, with any arriving gas far away. Atoms' moments are Hirshfeld's. A slab's gap and edges are those of the whole thin slab at its k-points, surface states and underside included, so they aren't the material's own. The dipole is the whole cell's, and is positive where its positive end is on top. The room above a site is the mean distance to the inhibitors' nearest heavy atom from points 1.5, 3 and 4.5 Å above it, each counted up to 6 Å. Positions are those of the precursor and the atoms that hold it, with the vacuum along +z.", "rates": "Rates are by transition-state theory, from each named method's energies on r²SCAN+rVV10's structures, with a value for each temperature. The spread is the range of the methods' logarithms. rev-vdW-DF2 and optB88-vdW are close kin, so their agreement shows little. Gases are ideal, with their translation, rigid rotation, symmetry number and spin. Calculated vibrations are r²SCAN+rVV10's harmonic ones, of the whole molecule and of the surface's light atoms that it engages. A small imaginary one counts as real, and any under 50 cm⁻¹ is raised to that. Vibrations from the clean face are r²SCAN+rVV10's harmonic ones for the same sort of state without the inhibitor, so they leave out any entropy that crowding takes. Estimated vibrations come from a rule of ours, which turns a gas's rigid motions into soft vibrations and is fitted to calculated ones, so their prefactors are only typical ones. On 919 calculated states, most of them outside that fit, it misses the free energy's thermal part by 12% on average (about 13-fold in a rate at 280 °C), and by far more with bulky ligands, so it's shifted to match a like calculated state where there is one. Every site is taken to cover 0.2 nm², to match the calculated one, to ignore its neighbours and to trap each molecule that strikes it while it's empty. Desorption follows from that by detailed balance. “At once” marks a constant over kT/h, about 10¹³ s⁻¹, where this theory fails and no spread is given. A reaction's rate is how fast an unreacted site is converted for good, if that were its only reaction. A product can fall back until its by-product leaves, or until a further step uses it up, which is assumed to take a second. Only the time that a site spends unreacted is counted, so a rate can exceed that step's. The rate includes the wait for a molecule, so it can't exceed the collisions, and methods that all reach that limit may still differ on the barrier. Tunnelling, other conformers and a weakly bound molecule's free gliding are left out, so the spread isn't the whole error. These are single steps on an ideal face, and not rates of growth."}, "known_errors": ["This method's transition states missed our check against measurements: r²SCAN+rVV10 put 18 of 19, mostly of small molecules on silicon and metals, lower against the gas than experiments do, and was off by 0.38 eV on average (76% of their mean size, or 3.7 decades in a rate at 250 °C), and rev-vdW-DF2 by 0.30 eV (59%). A second check judged r²SCAN+rVV10's mean errors by pass marks that we fixed beforehand. Its measurements are mostly of small molecules, and its desorptions mostly of weakly bound ones, near 200 K. The 55 free-energy barriers to desorption from metals were 22% off, mostly too high, which passes, but is no better than guessing one value for all (rev-vdW-DF2 was 30% off, mostly too low, and misses). Without Au and Ag r²SCAN+rVV10's error is 32%, which would miss. The 31 on bare oxides and graphite were 18% off, which passes (rev-vdW-DF2 was 29% off, and misses). The 20 prefactors of desorption were 1.5 decades off, mostly too high, which only just passes, but is no better than guessing one value for all. The 16 free-energy barriers to a first reaction on metals were 26% off, mostly too low, which misses (rev-vdW-DF2 was 26% off, mostly too low, and misses). The 14 free-energy barriers to a layer's decomposition on metals were 51% off, mostly too high, which misses, and is no better than guessing one value for all (rev-vdW-DF2 was 50% off, and misses). The worst was four times too high, in a perfect layer that left its fragments no free site, and 3 more layers gave no value. The 10 chances that a precursor reacts at a collision were 4.2 decades off, too high in 8, which misses, and is no better than guessing one value for all (rev-vdW-DF2 was 4.0 decades off, too high in 8, and misses). About half of those references are our estimates from the dose that saturates a face, whereas the calculation is for its best site. The 12 chances that H₂ or CH₄ reacts at a collision with a metal were 1.6 decades off, too high in 12, which passes (rev-vdW-DF2 was 1.0 decades off, too high in 10, and passes). The 43 full layers' densities were 27% off, which misses. On metals the outcome was right for 42 of 43 molecules that react on heating, and 18 of 27 that leave whole, which misses. Another 5 of its slowest cases hadn't ended. No rate was checked for a precursor of Mo, Ru or Hf, on a native oxide, or for any precursor on a layer.", "The layer is one packing in a small periodic cell, on an ideal slab, and a missing molecule repeats in every cell. A real layer has a range of gaps, and boundaries and dirt, and can spread aside to make room. A co-reactant can also change it, as by hydrolysing a silane's remaining ligands. So these numbers don't say whether a real film grows. No barrier in a layer has been checked against a measurement.", "Forty cases on layers were searched again, from another seed and with twice the effort. In r²SCAN+rVV10, 76 bound states moved by 0.06 eV on average (5% of the binding), and three were lower by 0.2 to 0.9 eV. 126 reactions' tops moved by 0.15 eV (13% of their mean distance from the gas's level): 12 were lower by 0.2 to 1.3 eV, and 14 higher by 0.2 to 1.0. So the fastest rate at 250 °C moved over a hundredfold on 17 of 75 faces. Both searches share their potentials and their rules for sites, and can miss the same path.", "Outside the rates, energies are electronic ones, extrapolated to no smearing, with no zero-point, thermal or entropy terms and no spin–orbit coupling. They hold for this slab and coverage, and the slab's size wasn't varied for this case.", "These are calculated steps on ideal slabs, and no forecast of whether or where a film grows, even where the methods agree. A rule that we built on such steps called 22 of 50 published cases of selective deposition rightly (44%), where always saying “no selectivity” gets 25.", "The Si₃N₄ slab isn't in its lowest form. The values here count from the slab as it was prepared, unless they say otherwise."], "doubts": ["This is one patch of 1.2 nm² of one glass, whose sites differ from each other and from other patches'. Its top has tetrahedra that share an edge, which may be unusually reactive."], "on_the_full_layer": {"doubts": ["Some of these results are doubtful; see the notes after them."], "the_layer_alone": {"room_above_the_roomiest_site_Å": 3.1, "gap_eV": {"r²SCAN+rVV10": 3.98, "HSE06-D3(BJ)": 4.91}, "band_edges_from_the_vacuum_eV": {"r²SCAN+rVV10": {"highest_filled": -5.24, "lowest_empty": -1.26}, "HSE06-D3(BJ)": {"highest_filled": -5.87, "lowest_empty": -0.96}}, "dipole_e_Å": 0.0}, "binding": {"value": {"quantity": "adsorption energy of the whole precursor, which is negative where it binds", "eV": {"r²SCAN+rVV10": -1.04, "HSE06-D3(BJ)": -1.04, "optB88-vdW": -1.06, "rev-vdW-DF2": -0.9}, "agreement": "The slab's 4 methods with dispersion agree on the sign, and span 0.16 eV, or 15% of r²SCAN+rVV10's value."}, "held_by": "bonding of its W to an inhibitor's O", "shortest_distances_Å": {"its W to an inhibitor's O": 2.14}, "height_of_its_W_above_the_undisturbed_layer's_highest_heavy_atom_Å": 2.3, "bader_charge_of_the_bound_molecule_e": -0.08}, "reactions": [{"sort": "exchange of its Cl with the face's N–H", "equation": "N–H* + WCl₅ → N–WCl₄* + HCl", "outcome": "DFT converged a saddle, which in the learned potential leads from the whole precursor to the products. On the way in between the inhibitors, the potential found no hump that lay above both its own top of the reaction and a level 1.1 eV under the gas.", "values": [{"quantity": "energy of the saddle, from the layer and the gas apart", "eV": {"r²SCAN+rVV10": 0.66, "HSE06-D3(BJ)": 0.55, "optB88-vdW": 0.64, "rev-vdW-DF2": 0.89}, "agreement": "The slab's 4 methods with dispersion agree on the sign, and span 0.34 eV, or 52% of r²SCAN+rVV10's value."}, {"quantity": "barrier, from the bound precursor to the saddle", "eV": {"r²SCAN+rVV10": 1.69, "HSE06-D3(BJ)": 1.6, "optB88-vdW": 1.71, "rev-vdW-DF2": 1.79}, "agreement": "The slab's 4 methods with dispersion span 0.19 eV, or 11% of r²SCAN+rVV10's value."}, {"quantity": "that top less the same reaction's on the clean face, each from its own reactants apart, in its own cell and at its own best site, which needn't be the same one", "eV": {"r²SCAN+rVV10": 2.1, "HSE06-D3(BJ)": 2.32, "optB88-vdW": 2.13, "rev-vdW-DF2": 2.19}, "agreement": "The slab's 4 methods with dispersion agree on the sign, and span 0.22 eV, or 10% of r²SCAN+rVV10's value."}, {"quantity": "reaction energy with all the products on the surface, from the layer and the gas apart", "eV": {"r²SCAN+rVV10": -0.72, "HSE06-D3(BJ)": -0.92, "optB88-vdW": -0.83, "rev-vdW-DF2": -0.54}, "agreement": "The slab's 4 methods with dispersion agree on the sign, and span 0.38 eV, or 53% of r²SCAN+rVV10's value."}, {"quantity": "reaction energy with its last product in the gas, from the layer and the gas apart", "eV": {"r²SCAN+rVV10": -0.16, "HSE06-D3(BJ)": -0.36, "optB88-vdW": -0.24, "rev-vdW-DF2": 0.0}, "agreement": "The slab's 4 methods with dispersion span 0.36 eV, or 225% of r²SCAN+rVV10's value."}], "notes": ["HSE06-D3(BJ)'s values are less sure, since the program warned of the reaction's top (dispersion reference change)."], "states": [{"state": "the reaction's top", "energy_eV": 0.66, "lengths_Å": {"H90–Cl127": 1.46, "W126–N72": 1.98, "N72–H90": 1.5, "W126–Cl127": 2.59}, "height_of_its_W_above_the_undisturbed_layer's_highest_heavy_atom_Å": -0.9, "bonded_neighbours_Å": {"N72": "Si59 1.82, Si69 1.82, W126 1.98", "H90": "Cl127 1.46", "W126": "N72 1.98, Cl128 2.26, Cl130 2.28, Cl129 2.32, Cl131 2.38, Cl127 2.59", "Cl127": "H90 1.46, W126 2.59"}, "bader_charges_e": {"N72": -1.92, "H90": 0.43, "W126": 2.32, "Cl127": -0.44}, "moments_muB": {"cell": 1.0, "W126": 0.75}, "gap_eV": {"r²SCAN+rVV10": 0.8, "HSE06-D3(BJ)": 1.77}, "dipole_e_Å": -0.41}, {"state": "the products on the surface", "energy_eV": -0.72, "lengths_Å": {"H90–Cl127": 1.35, "W126–N72": 1.94, "N72–H90": 5.99, "W126–Cl127": 5.68}, "height_of_its_W_above_the_undisturbed_layer's_highest_heavy_atom_Å": -0.8, "bonded_neighbours_Å": {"N72": "Si69 1.77, Si59 1.79, W126 1.94", "H90": "Cl127 1.35", "W126": "N72 1.94, Cl130 2.18, Cl131 2.28, Cl128 2.29, Cl129 2.34", "Cl127": "H90 1.35"}, "bader_charges_e": {"N72": -1.94, "H90": 0.44, "W126": 2.27, "Cl127": -0.5}, "moments_muB": {"cell": 1.0, "W126": 0.77}, "gap_eV": {"r²SCAN+rVV10": 0.88, "HSE06-D3(BJ)": 1.92}, "dipole_e_Å": -0.59}, {"state": "the surface without what leaves", "energy_eV": -0.16, "lengths_Å": {"W126–N72": 1.93}, "height_of_its_W_above_the_undisturbed_layer's_highest_heavy_atom_Å": -0.9, "bonded_neighbours_Å": {"N72": "Si69 1.78, Si59 1.80, W126 1.93", "W126": "N72 1.93, Cl130 2.18, Cl131 2.28, Cl128 2.30, Cl129 2.35"}, "bader_charges_e": {"N72": -1.92, "W126": 2.27}, "moments_muB": {"cell": 1.0, "W126": 0.77}, "gap_eV": {"r²SCAN+rVV10": 0.82, "HSE06-D3(BJ)": 1.87}, "dipole_e_Å": -0.3}]}, {"sort": "an attack at the O that anchors the inhibitor, with a ligand going to the face's Si", "equation": "[C₂H₃O₂]* + WCl₅ → Cl* + [C₂H₃O₂]WCl₄", "outcome": "DFT converged a saddle, which in the learned potential leads from the whole precursor to the products. On the way in between the inhibitors, the potential found no hump that lay above both its own top of the reaction and a level 1.1 eV under the gas.", "values": [{"quantity": "energy of the saddle, from the layer and the gas apart", "eV": {"r²SCAN+rVV10": 0.3, "HSE06-D3(BJ)": 0.23, "optB88-vdW": 0.12, "rev-vdW-DF2": 0.32}, "agreement": "The slab's 4 methods with dispersion agree on the sign, and span 0.20 eV, or 67% of r²SCAN+rVV10's value."}, {"quantity": "barrier, from the bound precursor to the saddle", "eV": {"r²SCAN+rVV10": 1.33, "HSE06-D3(BJ)": 1.27, "optB88-vdW": 1.18, "rev-vdW-DF2": 1.22}, "agreement": "The slab's 4 methods with dispersion span 0.15 eV, or 11% of r²SCAN+rVV10's value."}, {"quantity": "reaction energy with its last product in the gas, from the layer and the gas apart", "eV": {"r²SCAN+rVV10": -0.13, "HSE06-D3(BJ)": -0.06, "optB88-vdW": -0.06, "rev-vdW-DF2": -0.14}, "agreement": "The slab's 4 methods with dispersion agree on the sign, and span 0.08 eV, or 62% of r²SCAN+rVV10's value."}], "states": [{"state": "the reaction's top", "energy_eV": 0.3, "lengths_Å": {"W126–O100": 3.89, "Cl127–Si64": 3.75, "W126–Cl127": 2.24, "O100–Si64": 2.16}, "height_of_its_W_above_the_undisturbed_layer's_highest_heavy_atom_Å": 1.1, "other_changes_among_the_surface's_own_bonds": "Si64–O101 formed", "bonded_neighbours_Å": {"Si64": "N65 1.69, N43 1.73, N55 1.73, O101 1.83, O100 2.16, C99 2.38", "O100": "C99 1.25, Si64 2.16", "W126": "Cl131 2.21, Cl127 2.24, Cl129 2.25, Cl130 2.31, Cl128 2.33", "Cl127": "W126 2.24"}, "bader_charges_e": {"Si64": 3.21, "O100": -1.29, "W126": 2.23, "Cl127": -0.42}, "moments_muB": {"cell": 1.0, "W126": 0.82}, "gap_eV": {"r²SCAN+rVV10": 0.03, "HSE06-D3(BJ)": 0.53}, "dipole_e_Å": -0.03}, {"state": "the surface without what leaves", "energy_eV": -0.13, "lengths_Å": {"Cl127–Si64": 2.08}, "bonded_neighbours_Å": {"Si64": "N65 1.68, N43 1.69, N55 1.70, Cl127 2.08", "Cl127": "Si64 2.08"}, "bader_charges_e": {"Si64": 3.18, "Cl127": -0.8}, "gap_eV": {"r²SCAN+rVV10": 3.98, "HSE06-D3(BJ)": 4.91}, "dipole_e_Å": -0.16}], "positions_Å": {"the reaction's top": "N43 6.92 7.65 11.16; N55 8.97 8.78 12.23; Si64 7.86 7.50 12.60; N65 8.75 6.07 12.58; C99 6.54 7.76 14.57; O100 7.55 8.49 14.50; O101 6.48 6.87 13.62; W126 9.38 7.42 17.77; Cl127 9.73 6.58 15.72; Cl128 7.47 6.09 17.94; Cl129 10.21 6.28 19.52; Cl130 11.41 8.52 17.62; Cl131 8.23 9.30 17.92"}, "notes_on_the_results": {"doubts": ["In the learned potential its products didn't keep the equation's bonds while they lay together on the surface, so only their energy apart is given."]}}], "not_searched": ["The clean face's reaction WCl₅ → WCl₅*, with new covalent bonds wasn't searched here."], "rates": {"celsius": [250, 400, 550], "gas_pressure_Pa": 10, "log10_collisions_with_a_site_per_second": [4.1, 4.0, 4.0], "the_whole_molecule": {"vibrations": "estimated", "entropy_of_adsorption_J_per_mol_K_at_400_C_and_1_bar": -185, "desorption": {"log10_prefactor_per_second_at_400_C": 17.5, "arrhenius_activation_energy_eV_at_400_C": {"r²SCAN+rVV10": 0.95, "rev-vdW-DF2": 0.82, "optB88-vdW": 0.98, "HSE06-D3(BJ)": 0.96}, "log10_rate_constant_per_second": {"r²SCAN+rVV10": [8.3, 10.4, 11.7], "rev-vdW-DF2": [9.6, 11.4, 12.5], "optB88-vdW": [8.1, 10.2, 11.5], "HSE06-D3(BJ)": [8.2, 10.3, 11.6], "spread": [1.5, 1.2, 1.0]}}, "log10_share_of_sites_taken_if_it_did_not_react": {"r²SCAN+rVV10": [-4.2, -6.3, -7.7], "rev-vdW-DF2": [-5.5, -7.4, -8.5], "optB88-vdW": [-4.0, -6.2, -7.5], "HSE06-D3(BJ)": [-4.2, -6.3, -7.6], "spread": [1.5, 1.2, 1.0]}}, "reactions": [{"equation": "N–H* + WCl₅ → N–WCl₄* + HCl", "vibrations": "from the clean face and estimated", "over_its_transition_state_from_the_bound_molecule": {"log10_prefactor_per_second_at_400_C": 11.8, "log10_rate_constant_per_second": {"r²SCAN+rVV10": [-4.3, -0.7, 1.5], "rev-vdW-DF2": [-5.2, -1.4, 1.0], "optB88-vdW": [-4.4, -0.8, 1.5], "HSE06-D3(BJ)": [-3.4, 0.0, 2.1], "spread": [1.8, 1.4, 1.1]}}, "log10_rate_per_site_per_second_if_it_were_the_only_reaction": {"r²SCAN+rVV10": [-8.5, -7.1, -6.1], "rev-vdW-DF2": [-10.8, -8.8, -7.5], "optB88-vdW": [-8.4, -7.0, -6.1], "HSE06-D3(BJ)": [-7.5, -6.3, -5.5], "spread": [3.3, 2.5, 2.0]}}, {"equation": "[C₂H₃O₂]* + WCl₅ → Cl* + [C₂H₃O₂]WCl₄, where the inhibitor's group is in square brackets", "vibrations": "calculated and estimated", "over_its_transition_state_from_the_bound_molecule": {"log10_prefactor_per_second_at_400_C": 13.2, "arrhenius_activation_energy_eV_at_400_C": {"r²SCAN+rVV10": 1.39, "rev-vdW-DF2": 1.28, "optB88-vdW": 1.24, "HSE06-D3(BJ)": 1.33}, "log10_rate_constant_per_second": {"r²SCAN+rVV10": [-0.2, 2.8, 4.7], "rev-vdW-DF2": [0.9, 3.6, 5.4], "optB88-vdW": [1.3, 4.0, 5.7], "HSE06-D3(BJ)": [0.4, 3.2, 5.1], "spread": [1.5, 1.2, 1.0]}}, "log10_chance_that_a_colliding_molecule_reacts_before_it_leaves": {"r²SCAN+rVV10": [-8.5, -7.6, -6.9], "rev-vdW-DF2": [-8.7, -7.8, -7.1], "optB88-vdW": [-6.7, -6.2, -5.8], "HSE06-D3(BJ)": [-7.8, -7.1, -6.5], "spread": [2.0, 1.6, 1.3]}, "log10_rate_per_site_per_second_if_it_were_the_only_reaction": {"r²SCAN+rVV10": [-4.4, -3.5, -3.0], "rev-vdW-DF2": [-4.6, -3.7, -3.1], "optB88-vdW": [-2.7, -2.2, -1.9], "HSE06-D3(BJ)": [-3.8, -3.0, -2.6], "spread": [1.9, 1.5, 1.2]}}]}, "notes_on_the_results": {"doubts": ["D3's coefficients for W switch near these structures, by a step of about 0.09 eV for each such atom, so HSE06-D3(BJ)'s values are less sure."]}}, "on_the_layer_with_one_molecule_missing": {"doubts": ["Some of these results are doubtful; see the notes after them."], "the_layer_alone": {"room_above_the_roomiest_site_Å": 3.6, "gap_eV": {"r²SCAN+rVV10": 4.02, "HSE06-D3(BJ)": 4.93}, "band_edges_from_the_vacuum_eV": {"r²SCAN+rVV10": {"highest_filled": -5.16, "lowest_empty": -1.15}, "HSE06-D3(BJ)": {"highest_filled": -5.79, "lowest_empty": -0.87}}, "dipole_e_Å": 0.08}, "binding": {"value": {"quantity": "adsorption energy of the whole precursor, which is negative where it binds", "eV": {"r²SCAN+rVV10": -1.32, "HSE06-D3(BJ)": -1.3, "optB88-vdW": -1.33, "rev-vdW-DF2": -1.11}, "agreement": "The slab's 4 methods with dispersion agree on the sign, and span 0.22 eV, or 17% of r²SCAN+rVV10's value."}, "held_by": "bonding of its W to an inhibitor's O", "shortest_distances_Å": {"its W to an inhibitor's O": 2.08}, "height_of_its_W_above_the_undisturbed_layer's_highest_heavy_atom_Å": 1.4, "bader_charge_of_the_bound_molecule_e": -0.1}, "reactions": [{"sort": "exchange of its Cl with the face's N–H", "equation": "N–H* + WCl₅ → N–WCl₄* + HCl", "outcome": "DFT converged a saddle. On the way in between the inhibitors, the potential found no hump that lay above both its own top of the reaction and a level 1.1 eV under the gas.", "doubts": ["Some of these results are doubtful; see the notes after them."], "values": [{"quantity": "energy of the saddle, from the layer and the gas apart", "eV": {"r²SCAN+rVV10": 0.17, "HSE06-D3(BJ)": 0.04, "optB88-vdW": 0.13, "rev-vdW-DF2": 0.37}, "agreement": "The slab's 4 methods with dispersion agree on the sign, and span 0.33 eV, or 194% of r²SCAN+rVV10's value."}, {"quantity": "barrier, from the bound precursor to the saddle", "eV": {"r²SCAN+rVV10": 1.49, "HSE06-D3(BJ)": 1.34, "optB88-vdW": 1.46, "rev-vdW-DF2": 1.48}, "agreement": "The slab's 4 methods with dispersion span 0.15 eV, or 10% of r²SCAN+rVV10's value."}, {"quantity": "that top less the same reaction's on the clean face, each from its own reactants apart, in its own cell and at its own best site, which needn't be the same one", "eV": {"r²SCAN+rVV10": 1.61, "HSE06-D3(BJ)": 1.81, "optB88-vdW": 1.62, "rev-vdW-DF2": 1.68}, "agreement": "The slab's 4 methods with dispersion agree on the sign, and span 0.20 eV, or 12% of r²SCAN+rVV10's value."}, {"quantity": "reaction energy with its last product in the gas, from the layer and the gas apart", "eV": {"r²SCAN+rVV10": -0.55, "HSE06-D3(BJ)": -0.83, "optB88-vdW": -0.59, "rev-vdW-DF2": -0.35}, "agreement": "The slab's 4 methods with dispersion agree on the sign, and span 0.48 eV, or 87% of r²SCAN+rVV10's value."}], "notes": ["HSE06-D3(BJ)'s values are less sure, since the program warned of the reaction's top (dispersion reference change)."], "states": [{"state": "the reaction's top", "energy_eV": 0.17, "lengths_Å": {"W122–N72": 1.97, "N72–H90": 1.5, "W122–Cl123": 2.67, "H90–Cl123": 1.44}, "height_of_its_W_above_the_undisturbed_layer's_highest_heavy_atom_Å": -0.8, "bonded_neighbours_Å": {"N72": "Si69 1.82, Si59 1.83, W122 1.97", "H90": "Cl123 1.44", "W122": "N72 1.97, Cl125 2.25, Cl127 2.30, Cl126 2.33, Cl124 2.36, Cl123 2.67", "Cl123": "H90 1.44, W122 2.67"}, "bader_charges_e": {"N72": -1.92, "H90": 0.41, "W122": 2.31, "Cl123": -0.45}, "moments_muB": {"cell": 1.0, "W122": 0.76}, "gap_eV": {"r²SCAN+rVV10": 0.84, "HSE06-D3(BJ)": 1.84}, "dipole_e_Å": -0.39}, {"state": "the surface without what leaves", "energy_eV": -0.55, "lengths_Å": {"W122–N72": 1.83}, "height_of_its_W_above_the_undisturbed_layer's_highest_heavy_atom_Å": -1.0, "bonded_neighbours_Å": {"N72": "Si69 1.82, Si59 1.83, W122 1.83", "W122": "N72 1.83, Cl127 2.28, Cl125 2.29, Cl124 2.33, Cl126 2.34"}, "bader_charges_e": {"N72": -1.84, "W122": 2.3}, "moments_muB": {"cell": 1.0, "W122": 0.77}, "gap_eV": {"r²SCAN+rVV10": 0.98, "HSE06-D3(BJ)": 2.0}, "dipole_e_Å": -0.48}], "positions_Å": {"the reaction's top": "Si59 -0.13 8.58 12.38; Si69 2.16 9.36 12.83; N72 0.83 8.76 13.93; H90 0.43 7.36 14.29; W122 0.82 8.87 15.89; Cl123 -0.41 6.61 15.18; Cl124 3.09 8.27 15.65; Cl125 1.63 10.68 16.94; Cl126 -1.31 9.83 15.85; Cl127 0.50 7.79 17.90"}, "notes_on_the_results": {"doubts": ["Its saddle wasn't followed down to the reactants and the products.", "In the learned potential its products didn't keep the equation's bonds while they lay together on the surface, so only their energy apart is given."]}}, {"sort": "an attack at the O that anchors the inhibitor, with a ligand going to the face's Si", "equation": "[C₂H₃O₂]* + WCl₅ → Cl* + [C₂H₃O₂]WCl₄", "outcome": "DFT converged a saddle, which in the learned potential leads from the whole precursor to the products. On the way in between the inhibitors, the potential found no hump that lay above both its own top of the reaction and a level 1.1 eV under the gas.", "values": [{"quantity": "energy of the saddle, from the layer and the gas apart", "eV": {"r²SCAN+rVV10": 0.82, "HSE06-D3(BJ)": 0.77, "optB88-vdW": 0.54, "rev-vdW-DF2": 0.79}, "agreement": "The slab's 4 methods with dispersion agree on the sign, and span 0.28 eV, or 34% of r²SCAN+rVV10's value."}, {"quantity": "barrier, from the bound precursor to the saddle", "eV": {"r²SCAN+rVV10": 2.15, "HSE06-D3(BJ)": 2.07, "optB88-vdW": 1.87, "rev-vdW-DF2": 1.9}, "agreement": "The slab's 4 methods with dispersion span 0.28 eV, or 13% of r²SCAN+rVV10's value."}, {"quantity": "reaction energy with all the products on the surface, from the layer and the gas apart", "eV": {"r²SCAN+rVV10": -0.56, "HSE06-D3(BJ)": -0.73, "optB88-vdW": -0.72, "rev-vdW-DF2": -0.48}, "agreement": "The slab's 4 methods with dispersion agree on the sign, and span 0.25 eV, or 45% of r²SCAN+rVV10's value."}, {"quantity": "reaction energy with its last product in the gas, from the layer and the gas apart", "eV": {"r²SCAN+rVV10": -0.25, "HSE06-D3(BJ)": -0.18, "optB88-vdW": -0.16, "rev-vdW-DF2": -0.24}, "agreement": "The slab's 4 methods with dispersion agree on the sign, and span 0.09 eV, or 36% of r²SCAN+rVV10's value."}], "states": [{"state": "the reaction's top", "energy_eV": 0.82, "lengths_Å": {"W122–O110": 2.1, "Cl123–Si71": 2.81, "W122–Cl123": 2.32, "O110–Si71": 2.41}, "height_of_its_W_above_the_undisturbed_layer's_highest_heavy_atom_Å": 0.3, "bonded_neighbours_Å": {"Si71": "N70 1.73, N66 1.73, N58 1.77", "O110": "C109 1.37, W122 2.10", "W122": "O110 2.10, Cl124 2.29, Cl126 2.29, Cl125 2.31, Cl127 2.32, Cl123 2.32", "Cl123": "W122 2.32"}, "bader_charges_e": {"Si71": 3.0, "O110": -1.2, "W122": 2.4, "Cl123": -0.53}, "moments_muB": {"cell": 1.0, "W122": 0.73}, "gap_eV": {"r²SCAN+rVV10": 0.64, "HSE06-D3(BJ)": 1.64}, "dipole_e_Å": -0.69}, {"state": "the products on the surface", "energy_eV": -0.56, "lengths_Å": {"W122–O110": 1.86, "Cl123–Si71": 2.14, "W122–Cl123": 2.65, "O110–Si71": 4.21}, "height_of_its_W_above_the_undisturbed_layer's_highest_heavy_atom_Å": 0.7, "bonded_neighbours_Å": {"Si71": "N66 1.72, N70 1.74, N58 1.77, Cl123 2.14", "O110": "C109 1.38, W122 1.86", "W122": "O110 1.86, Cl125 2.25, Cl126 2.29, Cl127 2.33, Cl124 2.35, Cl123 2.65", "Cl123": "Si71 2.14, W122 2.65"}, "bader_charges_e": {"Si71": 3.12, "O110": -1.11, "W122": 2.42, "Cl123": -0.74}, "moments_muB": {"cell": 1.0, "W122": 0.74}, "gap_eV": {"r²SCAN+rVV10": 0.81, "HSE06-D3(BJ)": 1.86}, "dipole_e_Å": -0.45}, {"state": "the surface without what leaves", "energy_eV": -0.25, "lengths_Å": {"Cl123–Si71": 2.07}, "bonded_neighbours_Å": {"Si71": "N66 1.74, N70 1.77, N58 1.79, Cl123 2.07", "Cl123": "Si71 2.07"}, "bader_charges_e": {"Si71": 3.13, "Cl123": -0.8}, "gap_eV": {"r²SCAN+rVV10": 4.02, "HSE06-D3(BJ)": 4.93}, "dipole_e_Å": 0.0}]}], "not_searched": ["The clean face's reaction WCl₅ → WCl₅*, with new covalent bonds wasn't searched here."], "rates": {"celsius": [250, 400, 550], "gas_pressure_Pa": 10, "log10_collisions_with_a_site_per_second": [4.1, 4.0, 4.0], "the_whole_molecule": {"vibrations": "estimated", "entropy_of_adsorption_J_per_mol_K_at_400_C_and_1_bar": -197, "desorption": {"log10_prefactor_per_second_at_400_C": 18.1, "arrhenius_activation_energy_eV_at_400_C": {"r²SCAN+rVV10": 1.32, "rev-vdW-DF2": 1.11, "optB88-vdW": 1.33, "HSE06-D3(BJ)": 1.3}, "log10_rate_constant_per_second": {"r²SCAN+rVV10": [5.4, 8.2, 10.0], "rev-vdW-DF2": [7.4, 9.8, 11.3], "optB88-vdW": [5.3, 8.2, 10.0], "HSE06-D3(BJ)": [5.6, 8.4, 10.1], "spread": [2.1, 1.6, 1.3]}}, "log10_share_of_sites_taken_if_it_did_not_react": {"r²SCAN+rVV10": [-1.3, -4.2, -6.0], "rev-vdW-DF2": [-3.3, -5.8, -7.3], "optB88-vdW": [-1.2, -4.1, -6.0], "HSE06-D3(BJ)": [-1.5, -4.4, -6.2], "spread": [2.1, 1.7, 1.3]}}, "reactions": [{"equation": "N–H* + WCl₅ → N–WCl₄* + HCl", "vibrations": "calculated and from the clean face and estimated", "over_its_transition_state_from_the_bound_molecule": {"log10_prefactor_per_second_at_400_C": 13.2, "arrhenius_activation_energy_eV_at_400_C": {"r²SCAN+rVV10": 1.49, "rev-vdW-DF2": 1.49, "optB88-vdW": 1.46, "HSE06-D3(BJ)": 1.34}, "log10_rate_constant_per_second": {"r²SCAN+rVV10": [-1.1, 2.1, 4.1], "rev-vdW-DF2": [-1.1, 2.1, 4.1], "optB88-vdW": [-0.8, 2.3, 4.3], "HSE06-D3(BJ)": [0.3, 3.2, 5.0], "spread": [1.4, 1.1, 0.9]}}, "log10_chance_that_a_colliding_molecule_reacts_before_it_leaves": {"r²SCAN+rVV10": [-6.5, -6.2, -5.9], "rev-vdW-DF2": [-8.5, -7.7, -7.2], "optB88-vdW": [-6.1, -5.9, -5.7], "HSE06-D3(BJ)": [-5.3, -5.2, -5.1], "spread": [3.2, 2.5, 2.1]}, "log10_rate_per_site_per_second_if_it_were_the_only_reaction": {"r²SCAN+rVV10": [-2.5, -2.2, -1.9], "rev-vdW-DF2": [-4.4, -3.7, -3.2], "optB88-vdW": [-2.1, -1.9, -1.7], "HSE06-D3(BJ)": [-1.2, -1.2, -1.2], "spread": [3.2, 2.5, 2.0]}}, {"equation": "[C₂H₃O₂]* + WCl₅ → Cl* + [C₂H₃O₂]WCl₄, where the inhibitor's group is in square brackets", "vibrations": "estimated", "over_its_transition_state_from_the_bound_molecule": {"log10_prefactor_per_second_at_400_C": 13.2, "log10_rate_constant_per_second": {"r²SCAN+rVV10": [-8.0, -3.3, -0.3], "rev-vdW-DF2": [-5.6, -1.4, 1.3], "optB88-vdW": [-5.3, -1.2, 1.4], "HSE06-D3(BJ)": [-7.3, -2.7, 0.2], "spread": [2.7, 2.1, 1.7]}}, "log10_rate_per_site_per_second_if_it_were_the_only_reaction": {"r²SCAN+rVV10": [-9.3, -7.5, -6.3], "rev-vdW-DF2": [-8.9, -7.2, -6.1], "optB88-vdW": [-6.6, -5.4, -4.6], "HSE06-D3(BJ)": [-8.8, -7.1, -5.9], "spread": [2.7, 2.1, 1.7]}}]}, "notes_on_the_results": {"doubts": ["D3's coefficients for W switch near these structures, by a step of about 0.08 eV for each such atom, so HSE06-D3(BJ)'s values are less sure."]}}, "run_times": ["annealing of the layer with the learned potential PET-MAD and D3(BJ), 2 runs (121 to 125 atoms): 413 to 1,062 s each on 16 vCPUs (AMD EPYC).", "search for the precursor's poses on the layer with the learned potential PET-MAD and D3(BJ), 2 runs (127 to 131 atoms): 901 to 1,110 s each on 16 vCPUs (AMD EPYC).", "search for the precursor's reaction in the layer with the learned potential PET-MAD and D3(BJ), 4 runs (127 to 131 atoms): 2,152 to 3,854 s each on 16 vCPUs (AMD EPYC).", "r²SCAN+rVV10 relaxation of a molecule in the DFT code, with the learned potential PET-MAD choosing the steps, 2 runs (2 to 6 atoms): 15 to 269 s each on 8 vCPUs (AMD EPYC, Intel Xeon).", "r²SCAN+rVV10 single point of a molecule in the DFT code, with a search for lower electronic states, 2 runs (2 to 6 atoms): 16 to 47 s each on 8 vCPUs (AMD EPYC).", "r²SCAN+rVV10 relaxation, with the learned potential PET-MAD choosing the steps, 21 runs (115 to 131 atoms): 20 to 941 s each on 16 vCPUs (AMD EPYC, Intel Xeon).", "anneals by molecular dynamics, and relaxations with a learned potential, and not DFT, 6 runs (127 to 131 atoms): 140 to 219 s each on one shared H100.", "r²SCAN+rVV10 single point, with a search for lower electronic states, 14 runs (115 to 131 atoms): 45 to 850 s each on 16 vCPUs (AMD EPYC, Intel Xeon).", "r²SCAN+rVV10 search for a saddle in the DFT code, with the learned potential PET-MAD choosing the steps, 6 runs (127 to 131 atoms): 156 to 520 s each on 16 vCPUs (AMD EPYC, Intel Xeon).", "search for a free molecule's chelates with the learned potential PET-MAD and D3(BJ), 4 runs (12 atoms): 46 to 61 s each on 8 vCPUs (AMD EPYC).", "r²SCAN+rVV10 relaxation of a molecule in the DFT code, with the learned potential PET-MAD choosing the steps, 4 runs (12 atoms): 57 to 729 s each on 16 vCPUs (AMD EPYC, Intel Xeon).", "r²SCAN+rVV10 single point of a molecule in the DFT code, with a search for lower electronic states, 4 runs (12 atoms): 30 to 48 s each on 16 vCPUs (AMD EPYC, Intel Xeon).", "rev-vdW-DF2 single point, with a search for lower electronic states, 2 runs (121 to 125 atoms): 44 to 51 s each on 16 vCPUs (AMD EPYC).", "optB88-vdW single point, with a search for lower electronic states, 2 runs (121 to 125 atoms): 45 to 51 s each on 16 vCPUs (AMD EPYC).", "HSE06-D3(BJ) single point, with a search for lower electronic states, 2 runs (121 to 125 atoms): 18 to 20 s each on one H200.", "rev-vdW-DF2 single point of a molecule in the DFT code, with a search for lower electronic states, 2 runs (2 to 6 atoms): 15 to 43 s each on 8 vCPUs (AMD EPYC).", "optB88-vdW single point of a molecule in the DFT code, with a search for lower electronic states, 2 runs (2 to 6 atoms): 11 to 40 s each on 8 vCPUs (AMD EPYC).", "HSE06-D3(BJ) single point of a molecule in the DFT code, with a search for lower electronic states, 3 runs (6 to 12 atoms): 48 to 264 s each on 16 vCPUs (AMD EPYC, Intel Xeon).", "HSE06-D3(BJ) single point of a molecule in the DFT code, with a search for lower electronic states (2 atoms): 14 s on 8 vCPUs (AMD EPYC).", "rev-vdW-DF2 single point of a molecule in the DFT code, with a search for lower electronic states, 2 runs (12 atoms): 29 to 83 s each on 16 vCPUs (AMD EPYC, Intel Xeon).", "optB88-vdW single point of a molecule in the DFT code, with a search for lower electronic states, 2 runs (12 atoms): 52 to 69 s each on 16 vCPUs (Intel Xeon).", "rev-vdW-DF2 single points on 6 structures in the DFT code, with a search for lower electronic states, 2 runs (127 to 131 atoms): 411 to 1,134 s each on 16 vCPUs (AMD EPYC, Intel Xeon).", "optB88-vdW single points on 6 structures in the DFT code, with a search for lower electronic states, 2 runs (127 to 131 atoms): 513 to 1,063 s each on 16 vCPUs (AMD EPYC, Intel Xeon).", "HSE06-D3(BJ) single points on 6 structures in the DFT code, with a search for lower electronic states, 2 runs (127 to 131 atoms): 3,028 to 4,833 s each on 16 vCPUs (Intel Xeon).", "r²SCAN+rVV10 force constants by finite differences in the DFT code, 4 runs (121 to 131 atoms): 360 to 1,809 s each on 16 vCPUs (AMD EPYC, Intel Xeon).", "r²SCAN+rVV10 force constants by finite differences in the DFT code (6 atoms): 351 s on 8 vCPUs (AMD EPYC)."]}